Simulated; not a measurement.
{"material": "amorphous Ca₀.₈Ta₀.₂O₁.₃ on GaN", "family": "amorphous insulators on GaN and silicon carbide", "design": {"channel": "GaN", "host": "Ca", "guest": "Ta", "share": 0.2, "nitrogen": 0}, "what": "one periodic stack of amorphous Ca₀.₈Ta₀.₂O₁.₃ and GaN(0001), with two interfaces", "formula": "Ca40Ga120Ta10H18N120O74", "method": "Quenched from the melt with the learned potential PET-MAD, and partly relaxed in r²SCAN with the channel's inner planes held. The barriers use this stack's line-up, HSE06 edges for the channel, and dielectric-dependent PBE0 edges for the vibrating glass. The channel is two mirrored halves, whose backs are capped with hydrogen and face each other across a gap.", "check_against_measurements": {"summary": "Barriers for holes were compared with 18 photoemission values from three groups, mostly of simple oxides on GaN. A change of insulator within one group's values was 0.63 eV off, against 1.03 eV for predicting no change, but among the metal oxides alone it was hardly better than predicting no change. Barriers for electrons failed the same check (1.6 eV off, no better than no change), and oxynitrides, the interface's own dipole and the other properties are unchecked.", "properties": {"barrier for holes": {"bar": "missed, with an error in a change of 0.63 eV, where 0.5 was allowed and predicting no change gives 1.03", "least_change_taken_as_resolved": "0.65 eV"}}, "failed": {"barrier for electrons": "an error in a change of 1.63 eV, against a bar of 0.50 and 1.60 for predicting no change"}}, "known_limit": "Against 12 measured cases on GaN and SiC, ten of this method's conduction edges were within about 0.8 eV, as often high as low. MgO's was about 3 eV too low, and that of an oxide of Al and Ti 1.5 eV too high. So a change in the barrier for electrons between insulators was no better than predicting none.", "caveats": ["By our own rule, a cell is partly crystallised if its cations' strongest Bragg peak is over half a perfect crystal's. Glassy ones have 0.15 to 0.4 of it, and some lie between.", "The hybrid's gaps of these glasses can miss those of real films by about 2 eV either way. Silica's is 9.9 eV against a measured 8.9 (Afanas'ev and Stesmans, 2000), and MgO's barriers on GaN are 2.3 eV for holes and 0.1 for electrons, against a measured 1.2 and 2.8 (Supardan and colleagues, 2019)."], "quench_ps": 13.8, "partly_crystallised": false, "strongest_bragg_peak_of_the_cations": 0.257, "barriers_ev": {"electrons": 1.486, "holes": 0.849}, "r2scan_gap_at_one_k_point_ev": 2.111, "largest_force_left_ev_angstrom": 0.017, "structure_from_learned_potential": {"lattice_angstrom": [[9.567, 5.524, 0.0], [-9.567, 5.524, 0.0], [0.0, 0.0, 52.255]], "sites_fractional": [["Ga", 0.9968, 0.5002, 0.5303], ["Ga", 0.165, 0.8225, 0.5391], ["Ga", 0.0227, 0.01, 0.5367], ["Ga", 0.166, 0.3524, 0.5374], ["Ga", 0.3478, 0.6729, 0.5398], ["Ga", 0.3111, 0.1529, 0.5365], ["Ga", 0.493, 0.4863, 0.54], ["Ga", 0.6664, 0.8335, 0.5302], ["Ga", 0.4979, 0.0149, 0.5382], ["Ga", 0.6778, 0.3406, 0.5393], ["Ga", 0.832, 0.6796, 0.5386], ["Ga", 0.8287, 0.1552, 0.5376], ["N", 0.174, 0.6621, 0.5248], ["N", 0.3232, 0.9929, 0.5246], ["N", 0.167, 0.1858, 0.5229], ["N", 0.3406, 0.5062, 0.5252], ["N", 0.5042, 0.8467, 0.5248], ["N", 0.4968, 0.3215, 0.5267], ["N", 0.6573, 0.6594, 0.5249], ["N", 0.843, 0.9953, 0.5242], ["N", 0.6705, 0.1709, 0.5251], ["N", 0.8351, 0.5136, 0.5241], ["N", 0.0051, 0.8351, 0.5252], ["N", 0.9897, 0.3285, 0.524], ["Ga", 0.1698, 0.6683, 0.4871], ["Ga", 0.3319, 0.999, 0.4874], ["Ga", 0.1671, 0.1694, 0.4865], ["Ga", 0.335, 0.501, 0.488], ["Ga", 0.4982, 0.835, 0.487], ["Ga", 0.4995, 0.3315, 0.4885], ["Ga", 0.665, 0.6632, 0.4871], ["Ga", 0.8365, 0.0011, 0.4866], ["Ga", 0.667, 0.1674, 0.4879], ["Ga", 0.8314, 0.5013, 0.4867], ["Ga", 0.0008, 0.8332, 0.4878], ["Ga", 0.9992, 0.331, 0.4866], ["N", 0.0, 0.5, 0.475], ["N", 0.1667, 0.8333, 0.475], ["N", 0.0, 0.0, 0.475], ["N", 0.1667, 0.3333, 0.475], ["N", 0.3333, 0.6667, 0.475], ["N", 0.3333, 0.1667, 0.475], ["N", 0.5, 0.5, 0.475], ["N", 0.6667, 0.8333, 0.475], ["N", 0.5, 0.0, 0.475], ["N", 0.6667, 0.3333, 0.475], ["N", 0.8333, 0.6667, 0.475], ["N", 0.8333, 0.1667, 0.475], ["Ga", 0.0, 0.5, 0.4375], ["Ga", 0.1667, 0.8333, 0.4375], ["Ga", 0.0, 0.0, 0.4375], ["Ga", 0.1667, 0.3333, 0.4375], ["Ga", 0.3333, 0.6667, 0.4375], ["Ga", 0.3333, 0.1667, 0.4375], ["Ga", 0.5, 0.5, 0.4375], ["Ga", 0.6667, 0.8333, 0.4375], ["Ga", 0.5, 0.0, 0.4375], ["Ga", 0.6667, 0.3333, 0.4375], ["Ga", 0.8333, 0.6667, 0.4375], ["Ga", 0.8333, 0.1667, 0.4375], ["N", 0.1667, 0.6667, 0.4253], ["N", 0.3333, 1.0, 0.4253], ["N", 0.1667, 0.1667, 0.4253], ["N", 0.3333, 0.5, 0.4253], ["N", 0.5, 0.8333, 0.4253], ["N", 0.5, 0.3333, 0.4253], ["N", 0.6667, 0.6667, 0.4253], ["N", 0.8333, 1.0, 0.4253], ["N", 0.6667, 0.1667, 0.4253], ["N", 0.8333, 0.5, 0.4253], ["N", 0.0, 0.8333, 0.4253], ["N", 1.0, 0.3333, 0.4253], ["Ga", 0.1667, 0.6667, 0.3878], ["Ga", 0.3333, 1.0, 0.3878], ["Ga", 0.1667, 0.1667, 0.3878], ["Ga", 0.3333, 0.5, 0.3878], ["Ga", 0.5, 0.8333, 0.3878], ["Ga", 0.5, 0.3333, 0.3878], ["Ga", 0.6667, 0.6667, 0.3878], ["Ga", 0.8333, 1.0, 0.3878], ["Ga", 0.6667, 0.1667, 0.3878], ["Ga", 0.8333, 0.5, 0.3878], ["Ga", 0.0, 0.8333, 0.3878], ["Ga", 1.0, 0.3333, 0.3878], ["N", 0.0, 0.5, 0.3756], ["N", 0.1667, 0.8333, 0.3756], ["N", 0.0, 0.0, 0.3756], ["N", 0.1667, 0.3333, 0.3756], ["N", 0.3333, 0.6667, 0.3756], ["N", 0.3333, 0.1667, 0.3756], ["N", 0.5, 0.5, 0.3756], ["N", 0.6667, 0.8333, 0.3756], ["N", 0.5, 0.0, 0.3756], ["N", 0.6667, 0.3333, 0.3756], ["N", 0.8333, 0.6667, 0.3756], ["N", 0.8333, 0.1667, 0.3756], ["Ga", 0.0, 0.5, 0.3381], ["Ga", 0.1667, 0.8333, 0.3381], ["Ga", 0.0, 0.0, 0.3381], ["Ga", 0.1667, 0.3333, 0.3381], ["Ga", 0.3333, 0.6667, 0.3381], ["Ga", 0.3333, 0.1667, 0.3381], ["Ga", 0.5, 0.5, 0.3381], ["Ga", 0.6667, 0.8333, 0.3381], ["Ga", 0.5, 0.0, 0.3381], ["Ga", 0.6667, 0.3333, 0.3381], ["Ga", 0.8333, 0.6667, 0.3381], ["Ga", 0.8333, 0.1667, 0.3381], ["N", 0.1667, 0.6667, 0.3259], ["N", 0.3333, 1.0, 0.3259], ["N", 0.1667, 0.1667, 0.3259], ["N", 0.3333, 0.5, 0.3259], ["N", 0.5, 0.8333, 0.3259], ["N", 0.5, 0.3333, 0.3259], ["N", 0.6667, 0.6667, 0.3259], ["N", 0.8333, 1.0, 0.3259], ["N", 0.6667, 0.1667, 0.3259], ["N", 0.8333, 0.5, 0.3259], ["N", 0.0, 0.8333, 0.3259], ["N", 1.0, 0.3333, 0.3259], ["H", 0.3333, 1.0, 0.3064], ["H", 0.1667, 0.1667, 0.3064], ["H", 0.3333, 0.5, 0.3064], ["H", 0.5, 0.8333, 0.3064], ["H", 0.6667, 0.6667, 0.3064], ["H", 0.6667, 0.1667, 0.3064], ["H", 0.8333, 0.5, 0.3064], ["H", 0.0, 0.8333, 0.3064], ["H", 1.0, 0.3333, 0.3064], ["Ga", 0.9994, 0.4948, 0.9992], ["Ga", 0.1714, 0.8289, 0.001], ["Ga", 0.0002, 0.9994, 0.0065], ["Ga", 0.1668, 0.3333, 0.9997], ["Ga", 0.3362, 0.6676, 0.0034], ["Ga", 0.3339, 0.1615, 0.9984], ["Ga", 0.4999, 0.5012, 0.0005], ["Ga", 0.6648, 0.8279, 1.0], ["Ga", 0.5041, 0.0017, 0.9991], ["Ga", 0.6655, 0.3321, 0.9989], ["Ga", 0.8353, 0.6674, 0.9949], ["Ga", 0.836, 0.1666, 0.9994], ["N", 0.164, 0.6605, 0.0131], ["N", 0.3352, 0.9973, 0.0122], ["N", 0.1689, 0.1653, 0.0125], ["N", 0.3332, 0.4988, 0.0133], ["N", 0.5038, 0.8364, 0.013], ["N", 0.497, 0.3314, 0.0118], ["N", 0.6709, 0.6654, 0.0118], ["N", 0.8308, 0.995, 0.0126], ["N", 0.6702, 0.1682, 0.0122], ["N", 0.8352, 0.5011, 0.0103], ["N", 0.0028, 0.8316, 0.0113], ["N", 0.0007, 0.3327, 0.0126], ["Ga", 0.1655, 0.665, 0.0501], ["Ga", 0.3343, 0.0002, 0.0494], ["Ga", 0.1692, 0.1684, 0.0501], ["Ga", 0.3336, 0.4994, 0.0501], ["Ga", 0.5012, 0.835, 0.05], ["Ga", 0.4999, 0.3331, 0.0491], ["Ga", 0.6679, 0.6665, 0.049], ["Ga", 0.8312, 0.9995, 0.0503], ["Ga", 0.6671, 0.1673, 0.0492], ["Ga", 0.8334, 0.5003, 0.0484], ["Ga", 0.9995, 0.8305, 0.0497], ["Ga", 0.0001, 0.3337, 0.0495], ["N", 0.0, 0.5, 0.0619], ["N", 0.1667, 0.8333, 0.0619], ["N", 0.0, 0.0, 0.0619], ["N", 0.1667, 0.3333, 0.0619], ["N", 0.3333, 0.6667, 0.0619], ["N", 0.3333, 0.1667, 0.0619], ["N", 0.5, 0.5, 0.0619], ["N", 0.6667, 0.8333, 0.0619], ["N", 0.5, 0.0, 0.0619], ["N", 0.6667, 0.3333, 0.0619], ["N", 0.8333, 0.6667, 0.0619], ["N", 0.8333, 0.1667, 0.0619], ["Ga", 0.0, 0.5, 0.0994], ["Ga", 0.1667, 0.8333, 0.0994], ["Ga", 0.0, 0.0, 0.0994], ["Ga", 0.1667, 0.3333, 0.0994], ["Ga", 0.3333, 0.6667, 0.0994], ["Ga", 0.3333, 0.1667, 0.0994], ["Ga", 0.5, 0.5, 0.0994], ["Ga", 0.6667, 0.8333, 0.0994], ["Ga", 0.5, 0.0, 0.0994], ["Ga", 0.6667, 0.3333, 0.0994], ["Ga", 0.8333, 0.6667, 0.0994], ["Ga", 0.8333, 0.1667, 0.0994], ["N", 0.1667, 0.6667, 0.1117], ["N", 0.3333, 1.0, 0.1117], ["N", 0.1667, 0.1667, 0.1117], ["N", 0.3333, 0.5, 0.1117], ["N", 0.5, 0.8333, 0.1117], ["N", 0.5, 0.3333, 0.1117], ["N", 0.6667, 0.6667, 0.1117], ["N", 0.8333, 1.0, 0.1117], ["N", 0.6667, 0.1667, 0.1117], ["N", 0.8333, 0.5, 0.1117], ["N", 0.0, 0.8333, 0.1117], ["N", 1.0, 0.3333, 0.1117], ["Ga", 0.1667, 0.6667, 0.1491], ["Ga", 0.3333, 1.0, 0.1491], ["Ga", 0.1667, 0.1667, 0.1491], ["Ga", 0.3333, 0.5, 0.1491], ["Ga", 0.5, 0.8333, 0.1491], ["Ga", 0.5, 0.3333, 0.1491], ["Ga", 0.6667, 0.6667, 0.1491], ["Ga", 0.8333, 1.0, 0.1491], ["Ga", 0.6667, 0.1667, 0.1491], ["Ga", 0.8333, 0.5, 0.1491], ["Ga", 0.0, 0.8333, 0.1491], ["Ga", 1.0, 0.3333, 0.1491], ["N", 0.0, 0.5, 0.1614], ["N", 0.1667, 0.8333, 0.1614], ["N", 0.0, 0.0, 0.1614], ["N", 0.1667, 0.3333, 0.1614], ["N", 0.3333, 0.6667, 0.1614], ["N", 0.3333, 0.1667, 0.1614], ["N", 0.5, 0.5, 0.1614], ["N", 0.6667, 0.8333, 0.1614], ["N", 0.5, 0.0, 0.1614], ["N", 0.6667, 0.3333, 0.1614], ["N", 0.8333, 0.6667, 0.1614], ["N", 0.8333, 0.1667, 0.1614], ["Ga", 0.0, 0.5, 0.1988], ["Ga", 0.1667, 0.8333, 0.1988], ["Ga", 0.0, 0.0, 0.1988], ["Ga", 0.1667, 0.3333, 0.1988], ["Ga", 0.3333, 0.6667, 0.1988], ["Ga", 0.3333, 0.1667, 0.1988], ["Ga", 0.5, 0.5, 0.1988], ["Ga", 0.6667, 0.8333, 0.1988], ["Ga", 0.5, 0.0, 0.1988], ["Ga", 0.6667, 0.3333, 0.1988], ["Ga", 0.8333, 0.6667, 0.1988], ["Ga", 0.8333, 0.1667, 0.1988], ["N", 0.1667, 0.6667, 0.2111], ["N", 0.3333, 1.0, 0.2111], ["N", 0.1667, 0.1667, 0.2111], ["N", 0.3333, 0.5, 0.2111], ["N", 0.5, 0.8333, 0.2111], ["N", 0.5, 0.3333, 0.2111], ["N", 0.6667, 0.6667, 0.2111], ["N", 0.8333, 1.0, 0.2111], ["N", 0.6667, 0.1667, 0.2111], ["N", 0.8333, 0.5, 0.2111], ["N", 0.0, 0.8333, 0.2111], ["N", 1.0, 0.3333, 0.2111], ["H", 0.3333, 1.0, 0.2306], ["H", 0.1667, 0.1667, 0.2306], ["H", 0.3333, 0.5, 0.2306], ["H", 0.5, 0.8333, 0.2306], ["H", 0.6667, 0.6667, 0.2306], ["H", 0.6667, 0.1667, 0.2306], ["H", 0.8333, 0.5, 0.2306], ["H", 0.0, 0.8333, 0.2306], ["H", 1.0, 0.3333, 0.2306], ["Ca", 0.0234, 0.8458, 0.5938], ["O", 0.5886, 0.2788, 0.6199], ["O", 0.3276, 0.1391, 0.9635], ["O", 0.6411, 0.3759, 0.7232], ["Ca", 0.0261, 0.1974, 0.5915], ["O", 0.9909, 0.3183, 0.8169], ["O", 0.1719, 0.2128, 0.912], ["O", 0.491, 0.5263, 0.9656], ["O", 0.5242, 0.0275, 0.9645], ["O", 0.1072, 0.1771, 0.8607], ["Ta", 0.0304, 0.0636, 0.8891], ["Ca", 0.4798, 0.0814, 0.6463], ["O", 0.3444, 0.7499, 0.8107], ["O", 0.6359, 0.8129, 0.9646], ["Ca", 0.3801, 0.855, 0.8982], ["O", 0.1267, 0.9645, 0.8967], ["Ca", 0.7168, 0.8614, 0.5956], ["O", 0.1479, 0.4059, 0.5701], ["Ca", 0.3637, 0.8588, 0.5947], ["O", 0.3454, 0.6878, 0.9678], ["O", 0.478, 0.0595, 0.5715], ["O", 0.9219, 0.6312, 0.6206], ["O", 0.8216, 0.4322, 0.784], ["Ca", 0.131, 0.0759, 0.637], ["O", 0.9309, 0.9837, 0.614], ["Ca", 0.338, 0.327, 0.9434], ["O", 0.1578, 0.1722, 0.7895], ["O", 0.5927, 0.1916, 0.6847], ["O", 0.6029, 0.9758, 0.6211], ["O", 0.8468, 0.6828, 0.9608], ["Ca", 0.17, 0.7785, 0.6482], ["O", 0.0686, 0.1615, 0.718], ["Ca", 0.529, 0.9708, 0.7], ["O", 0.4792, 0.4406, 0.5745], ["Ca", 0.3939, 0.5434, 0.8856], ["Ca", 0.5103, 0.1422, 0.8305], ["O", 0.8791, 0.0386, 0.9105], ["O", 0.8831, 0.1838, 0.7642], ["O", 0.7008, 0.9649, 0.679], ["Ca", 0.1061, 0.3782, 0.6455], ["O", 0.785, 0.5137, 0.6747], ["O", 0.9858, 0.8911, 0.7204], ["O", 0.2687, 0.9808, 0.6217], ["Ca", 0.6935, 0.5099, 0.936], ["O", 0.4865, 0.2703, 0.7672], ["O", 0.146, 0.7622, 0.5727], ["Ca", 0.5295, 0.801, 0.65], ["O", 0.0787, 0.6853, 0.8426], ["O", 0.0298, 0.8855, 0.6658], ["O", 0.8122, 0.0947, 0.5706], ["Ca", 0.6908, 0.5262, 0.5961], ["O", 0.3137, 0.6748, 0.8662], ["Ca", 0.172, 0.8621, 0.7272], ["O", 0.5011, 0.3046, 0.9209], ["O", 0.7728, 0.5819, 0.8875], ["Ca", 0.9971, 0.4844, 0.7563], ["O", 0.3356, 0.0078, 0.8015], ["Ca", 0.3563, 0.862, 0.7729], ["Ca", 0.1982, 0.2877, 0.8255], ["Ca", 0.7679, 0.8206, 0.8353], ["O", 0.9005, 0.886, 0.8703], ["O", 0.7293, 0.6064, 0.8272], ["Ta", 0.0692, 0.025, 0.6942], ["O", 0.8602, 0.1536, 0.9661], ["Ca", 0.3535, 0.1768, 0.8901], ["Ta", 0.2757, 0.7691, 0.8412], ["Ca", 0.8963, 0.1815, 0.701], ["O", 0.8812, 0.319, 0.6712], ["O", 0.0282, 0.1396, 0.6682], ["O", 0.2149, 0.6055, 0.6251], ["O", 0.6732, 0.1392, 0.8033], ["Ca", 0.6924, 0.1805, 0.593], ["O", 0.2227, 0.2921, 0.6189], ["Ca", 0.4246, 0.19, 0.7251], ["Ta", 0.5295, 0.169, 0.9402], ["Ca", 0.6791, 0.2335, 0.7572], ["O", 0.6012, 0.6689, 0.8635], ["O", 0.5404, 0.8187, 0.9178], ["O", 0.1622, 0.0629, 0.5653], ["Ta", 0.4859, 0.6728, 0.9441], ["O", 0.8157, 0.7294, 0.5717], ["Ta", 0.6447, 0.51, 0.8597], ["Ca", 0.8985, 0.4703, 0.8245], ["O", 0.378, 0.0272, 0.9187], ["Ca", 0.0152, 0.2692, 0.9378], ["O", 0.6725, 0.1783, 0.9215], ["O", 0.8445, 0.9953, 0.8071], ["Ca", 0.1741, 0.9493, 0.9387], ["O", 0.9266, 0.3046, 0.6169], ["O", 0.1796, 0.7965, 0.966], ["O", 0.4537, 0.3886, 0.8682], ["Ca", 0.7195, 0.7883, 0.8983], ["O", 0.1448, 0.7199, 0.9162], ["Ca", 0.0465, 0.5341, 0.5945], ["O", 0.3695, 0.9495, 0.8569], ["O", 0.6771, 0.3659, 0.8443], ["Ca", 0.3898, 0.2037, 0.5957], ["Ca", 0.8184, 0.7104, 0.6515], ["O", 0.6418, 0.329, 0.9643], ["O", 0.4141, 0.7101, 0.5728], ["Ca", 0.8111, 0.4049, 0.6388], ["Ca", 0.3457, 0.5115, 0.5978], ["O", 0.1688, 0.7014, 0.7514], ["Ta", 0.1783, 0.6483, 0.9463], ["O", 0.8604, 0.3433, 0.723], ["O", 0.6343, 0.6906, 0.6262], ["O", 0.4063, 0.2782, 0.8148], ["Ca", 0.0216, 0.057, 0.7551], ["O", 0.7546, 0.387, 0.5715], ["O", 0.0268, 0.4962, 0.9616], ["O", 0.5475, 0.5893, 0.919], ["O", 0.2877, 0.5772, 0.9261], ["O", 0.2305, 0.0442, 0.7539], ["Ca", 0.6267, 0.4383, 0.7963], ["Ca", 0.8235, 0.0852, 0.6446], ["Ta", 0.8508, 0.1608, 0.7991], ["Ta", 0.318, 0.149, 0.7852], ["O", 0.4835, 0.0226, 0.7391], ["O", 0.1739, 0.3254, 0.9659], ["Ca", 0.0046, 0.7474, 0.8799], ["Ca", 0.6998, 0.0121, 0.9403], ["O", 0.3779, 0.8649, 0.6679], ["Ta", 0.7455, 0.3629, 0.6966], ["O", 0.2527, 0.0653, 0.6963]]}, "structure_after_r2scan": {"lattice_angstrom": [[9.567, 5.524, 0.0], [-9.567, 5.524, 0.0], [0.0, 0.0, 52.255]], "sites_fractional": [["Ga", 0.9966, 0.4996, 0.5308], ["Ga", 0.1631, 0.8211, 0.5392], ["Ga", 0.0221, 0.0094, 0.5368], ["Ga", 0.1647, 0.3505, 0.5378], ["Ga", 0.3466, 0.6725, 0.5396], ["Ga", 0.3118, 0.1528, 0.5367], ["Ga", 0.4915, 0.4855, 0.5399], ["Ga", 0.6663, 0.8331, 0.5308], ["Ga", 0.4964, 0.0128, 0.5381], ["Ga", 0.6773, 0.3399, 0.5393], ["Ga", 0.8306, 0.6782, 0.5386], ["Ga", 0.8272, 0.1545, 0.5377], ["N", 0.173, 0.6618, 0.5247], ["N", 0.3218, 0.9923, 0.5247], ["N", 0.1674, 0.1849, 0.5231], ["N", 0.3386, 0.505, 0.5253], ["N", 0.5039, 0.8457, 0.5248], ["N", 0.4966, 0.3215, 0.5267], ["N", 0.6564, 0.6588, 0.5249], ["N", 0.8426, 0.9953, 0.5244], ["N", 0.6692, 0.1701, 0.5252], ["N", 0.8347, 0.5125, 0.5243], ["N", 0.0037, 0.8342, 0.5253], ["N", 0.9891, 0.3279, 0.5242], ["Ga", 0.1696, 0.6681, 0.4872], ["Ga", 0.3316, 0.9989, 0.4876], ["Ga", 0.1673, 0.1696, 0.4866], ["Ga", 0.3346, 0.5008, 0.4881], ["Ga", 0.4984, 0.8351, 0.4872], ["Ga", 0.4994, 0.3313, 0.4886], ["Ga", 0.6648, 0.6632, 0.4872], ["Ga", 0.8364, 0.001, 0.4868], ["Ga", 0.6668, 0.1674, 0.488], ["Ga", 0.8316, 0.5014, 0.4869], ["Ga", 0.0007, 0.8331, 0.4879], ["Ga", 0.999, 0.331, 0.4868], ["N", 0.0, 0.5, 0.475], ["N", 0.1667, 0.8333, 0.475], ["N", 0.0, 0.0, 0.475], ["N", 0.1667, 0.3333, 0.475], ["N", 0.3333, 0.6667, 0.475], ["N", 0.3333, 0.1667, 0.475], ["N", 0.5, 0.5, 0.475], ["N", 0.6667, 0.8333, 0.475], ["N", 0.5, 0.0, 0.475], ["N", 0.6667, 0.3333, 0.475], ["N", 0.8333, 0.6667, 0.475], ["N", 0.8333, 0.1667, 0.475], ["Ga", 0.0, 0.5, 0.4375], ["Ga", 0.1667, 0.8333, 0.4375], ["Ga", 0.0, 0.0, 0.4375], ["Ga", 0.1667, 0.3333, 0.4375], ["Ga", 0.3333, 0.6667, 0.4375], ["Ga", 0.3333, 0.1667, 0.4375], ["Ga", 0.5, 0.5, 0.4375], ["Ga", 0.6667, 0.8333, 0.4375], ["Ga", 0.5, 0.0, 0.4375], ["Ga", 0.6667, 0.3333, 0.4375], ["Ga", 0.8333, 0.6667, 0.4375], ["Ga", 0.8333, 0.1667, 0.4375], ["N", 0.1667, 0.6667, 0.4253], ["N", 0.3333, 1.0, 0.4253], ["N", 0.1667, 0.1667, 0.4253], ["N", 0.3333, 0.5, 0.4253], ["N", 0.5, 0.8333, 0.4253], ["N", 0.5, 0.3333, 0.4253], ["N", 0.6667, 0.6667, 0.4253], ["N", 0.8333, 1.0, 0.4253], ["N", 0.6667, 0.1667, 0.4253], ["N", 0.8333, 0.5, 0.4253], ["N", 0.0, 0.8333, 0.4253], ["N", 1.0, 0.3333, 0.4253], ["Ga", 0.1667, 0.6667, 0.3878], ["Ga", 0.3333, 1.0, 0.3878], ["Ga", 0.1667, 0.1667, 0.3878], ["Ga", 0.3333, 0.5, 0.3878], ["Ga", 0.5, 0.8333, 0.3878], ["Ga", 0.5, 0.3333, 0.3878], ["Ga", 0.6667, 0.6667, 0.3878], ["Ga", 0.8333, 1.0, 0.3878], ["Ga", 0.6667, 0.1667, 0.3878], ["Ga", 0.8333, 0.5, 0.3878], ["Ga", 0.0, 0.8333, 0.3878], ["Ga", 1.0, 0.3333, 0.3878], ["N", 0.0, 0.5, 0.3756], ["N", 0.1667, 0.8333, 0.3756], ["N", 0.0, 0.0, 0.3756], ["N", 0.1667, 0.3333, 0.3756], ["N", 0.3333, 0.6667, 0.3756], ["N", 0.3333, 0.1667, 0.3756], ["N", 0.5, 0.5, 0.3756], ["N", 0.6667, 0.8333, 0.3756], ["N", 0.5, 0.0, 0.3756], ["N", 0.6667, 0.3333, 0.3756], ["N", 0.8333, 0.6667, 0.3756], ["N", 0.8333, 0.1667, 0.3756], ["Ga", 0.0, 0.5, 0.3381], ["Ga", 0.1667, 0.8333, 0.3381], ["Ga", 0.0, 0.0, 0.3381], ["Ga", 0.1667, 0.3333, 0.3381], ["Ga", 0.3333, 0.6667, 0.3381], ["Ga", 0.3333, 0.1667, 0.3381], ["Ga", 0.5, 0.5, 0.3381], ["Ga", 0.6667, 0.8333, 0.3381], ["Ga", 0.5, 0.0, 0.3381], ["Ga", 0.6667, 0.3333, 0.3381], ["Ga", 0.8333, 0.6667, 0.3381], ["Ga", 0.8333, 0.1667, 0.3381], ["N", 0.1667, 0.6667, 0.3259], ["N", 0.3333, 1.0, 0.3259], ["N", 0.1667, 0.1667, 0.3259], ["N", 0.3333, 0.5, 0.3259], ["N", 0.5, 0.8333, 0.3259], ["N", 0.5, 0.3333, 0.3259], ["N", 0.6667, 0.6667, 0.3259], ["N", 0.8333, 1.0, 0.3259], ["N", 0.6667, 0.1667, 0.3259], ["N", 0.8333, 0.5, 0.3259], ["N", 0.0, 0.8333, 0.3259], ["N", 1.0, 0.3333, 0.3259], ["H", 0.3333, 1.0, 0.3064], ["H", 0.1667, 0.1667, 0.3064], ["H", 0.3333, 0.5, 0.3064], ["H", 0.5, 0.8333, 0.3064], ["H", 0.6667, 0.6667, 0.3064], ["H", 0.6667, 0.1667, 0.3064], ["H", 0.8333, 0.5, 0.3064], ["H", 0.0, 0.8333, 0.3064], ["H", 1.0, 0.3333, 0.3064], ["Ga", 0.9986, 0.4953, 0.9993], ["Ga", 0.1711, 0.8303, 0.0011], ["Ga", 0.9993, 1.0, 0.0061], ["Ga", 0.1668, 0.3346, 0.9994], ["Ga", 0.3353, 0.6682, 0.0032], ["Ga", 0.3332, 0.1617, 0.9983], ["Ga", 0.4994, 0.5021, 0.0002], ["Ga", 0.6635, 0.8278, 0.9998], ["Ga", 0.5041, 0.0026, 0.9992], ["Ga", 0.665, 0.3326, 0.999], ["Ga", 0.8344, 0.6678, 0.9954], ["Ga", 0.8361, 0.1665, 0.9994], ["N", 0.1635, 0.6613, 0.013], ["N", 0.3355, 0.9983, 0.0122], ["N", 0.1684, 0.1663, 0.0122], ["N", 0.3332, 0.5002, 0.0132], ["N", 0.5029, 0.8367, 0.0129], ["N", 0.4966, 0.3322, 0.0116], ["N", 0.6699, 0.6658, 0.0118], ["N", 0.8297, 0.9946, 0.0126], ["N", 0.6703, 0.1691, 0.0121], ["N", 0.8346, 0.5012, 0.0105], ["N", 0.0025, 0.8324, 0.0113], ["N", 0.0007, 0.3334, 0.0125], ["Ga", 0.1654, 0.665, 0.0501], ["Ga", 0.3344, 0.0005, 0.0494], ["Ga", 0.1691, 0.1686, 0.0499], ["Ga", 0.3335, 0.4995, 0.05], ["Ga", 0.5011, 0.835, 0.0499], ["Ga", 0.4997, 0.3333, 0.049], ["Ga", 0.6676, 0.6665, 0.049], ["Ga", 0.8309, 0.9994, 0.0502], ["Ga", 0.6672, 0.1675, 0.0491], ["Ga", 0.8333, 0.5002, 0.0484], ["Ga", 0.9995, 0.8308, 0.0496], ["Ga", 0.0002, 0.3338, 0.0494], ["N", 0.0, 0.5, 0.0619], ["N", 0.1667, 0.8333, 0.0619], ["N", 0.0, 0.0, 0.0619], ["N", 0.1667, 0.3333, 0.0619], ["N", 0.3333, 0.6667, 0.0619], ["N", 0.3333, 0.1667, 0.0619], ["N", 0.5, 0.5, 0.0619], ["N", 0.6667, 0.8333, 0.0619], ["N", 0.5, 0.0, 0.0619], ["N", 0.6667, 0.3333, 0.0619], ["N", 0.8333, 0.6667, 0.0619], ["N", 0.8333, 0.1667, 0.0619], ["Ga", 0.0, 0.5, 0.0994], ["Ga", 0.1667, 0.8333, 0.0994], ["Ga", 0.0, 0.0, 0.0994], ["Ga", 0.1667, 0.3333, 0.0994], ["Ga", 0.3333, 0.6667, 0.0994], ["Ga", 0.3333, 0.1667, 0.0994], ["Ga", 0.5, 0.5, 0.0994], ["Ga", 0.6667, 0.8333, 0.0994], ["Ga", 0.5, 0.0, 0.0994], ["Ga", 0.6667, 0.3333, 0.0994], ["Ga", 0.8333, 0.6667, 0.0994], ["Ga", 0.8333, 0.1667, 0.0994], ["N", 0.1667, 0.6667, 0.1117], ["N", 0.3333, 1.0, 0.1117], ["N", 0.1667, 0.1667, 0.1117], ["N", 0.3333, 0.5, 0.1117], ["N", 0.5, 0.8333, 0.1117], ["N", 0.5, 0.3333, 0.1117], ["N", 0.6667, 0.6667, 0.1117], ["N", 0.8333, 1.0, 0.1117], ["N", 0.6667, 0.1667, 0.1117], ["N", 0.8333, 0.5, 0.1117], ["N", 0.0, 0.8333, 0.1117], ["N", 1.0, 0.3333, 0.1117], ["Ga", 0.1667, 0.6667, 0.1491], ["Ga", 0.3333, 1.0, 0.1491], ["Ga", 0.1667, 0.1667, 0.1491], ["Ga", 0.3333, 0.5, 0.1491], ["Ga", 0.5, 0.8333, 0.1491], ["Ga", 0.5, 0.3333, 0.1491], ["Ga", 0.6667, 0.6667, 0.1491], ["Ga", 0.8333, 1.0, 0.1491], ["Ga", 0.6667, 0.1667, 0.1491], ["Ga", 0.8333, 0.5, 0.1491], ["Ga", 0.0, 0.8333, 0.1491], ["Ga", 1.0, 0.3333, 0.1491], ["N", 0.0, 0.5, 0.1614], ["N", 0.1667, 0.8333, 0.1614], ["N", 0.0, 0.0, 0.1614], ["N", 0.1667, 0.3333, 0.1614], ["N", 0.3333, 0.6667, 0.1614], ["N", 0.3333, 0.1667, 0.1614], ["N", 0.5, 0.5, 0.1614], ["N", 0.6667, 0.8333, 0.1614], ["N", 0.5, 0.0, 0.1614], ["N", 0.6667, 0.3333, 0.1614], ["N", 0.8333, 0.6667, 0.1614], ["N", 0.8333, 0.1667, 0.1614], ["Ga", 0.0, 0.5, 0.1988], ["Ga", 0.1667, 0.8333, 0.1988], ["Ga", 0.0, 0.0, 0.1988], ["Ga", 0.1667, 0.3333, 0.1988], ["Ga", 0.3333, 0.6667, 0.1988], ["Ga", 0.3333, 0.1667, 0.1988], ["Ga", 0.5, 0.5, 0.1988], ["Ga", 0.6667, 0.8333, 0.1988], ["Ga", 0.5, 0.0, 0.1988], ["Ga", 0.6667, 0.3333, 0.1988], ["Ga", 0.8333, 0.6667, 0.1988], ["Ga", 0.8333, 0.1667, 0.1988], ["N", 0.1667, 0.6667, 0.2111], ["N", 0.3333, 1.0, 0.2111], ["N", 0.1667, 0.1667, 0.2111], ["N", 0.3333, 0.5, 0.2111], ["N", 0.5, 0.8333, 0.2111], ["N", 0.5, 0.3333, 0.2111], ["N", 0.6667, 0.6667, 0.2111], ["N", 0.8333, 1.0, 0.2111], ["N", 0.6667, 0.1667, 0.2111], ["N", 0.8333, 0.5, 0.2111], ["N", 0.0, 0.8333, 0.2111], ["N", 1.0, 0.3333, 0.2111], ["H", 0.3333, 1.0, 0.2306], ["H", 0.1667, 0.1667, 0.2306], ["H", 0.3333, 0.5, 0.2306], ["H", 0.5, 0.8333, 0.2306], ["H", 0.6667, 0.6667, 0.2306], ["H", 0.6667, 0.1667, 0.2306], ["H", 0.8333, 0.5, 0.2306], ["H", 0.0, 0.8333, 0.2306], ["H", 1.0, 0.3333, 0.2306], ["Ca", 0.0196, 0.8449, 0.5937], ["O", 0.578, 0.2722, 0.6199], ["O", 0.3244, 0.1388, 0.9634], ["O", 0.6006, 0.3626, 0.7232], ["Ca", 0.0178, 0.1907, 0.5919], ["O", 0.9637, 0.3106, 0.8167], ["O", 0.17, 0.2144, 0.9115], ["O", 0.489, 0.5261, 0.9653], ["O", 0.5241, 0.0279, 0.9646], ["O", 0.081, 0.1805, 0.8608], ["Ta", 0.025, 0.0649, 0.889], ["Ca", 0.469, 0.073, 0.6466], ["O", 0.3231, 0.7398, 0.8097], ["O", 0.631, 0.8113, 0.9646], ["Ca", 0.3727, 0.8474, 0.8977], ["O", 0.1278, 0.9696, 0.8957], ["Ca", 0.7086, 0.8583, 0.5963], ["O", 0.1438, 0.4005, 0.5706], ["Ca", 0.358, 0.8562, 0.5947], ["O", 0.3403, 0.6856, 0.9676], ["O", 0.4736, 0.0533, 0.5714], ["O", 0.9165, 0.6266, 0.6218], ["O", 0.791, 0.4198, 0.7841], ["Ca", 0.1121, 0.0638, 0.6388], ["O", 0.9239, 0.9784, 0.6136], ["Ca", 0.3356, 0.3263, 0.9431], ["O", 0.1347, 0.1683, 0.7898], ["O", 0.5393, 0.168, 0.6873], ["O", 0.5911, 0.9708, 0.6213], ["O", 0.8425, 0.6818, 0.9613], ["Ca", 0.156, 0.7678, 0.6473], ["O", 0.0372, 0.1529, 0.7191], ["Ca", 0.4961, 0.9505, 0.701], ["O", 0.474, 0.4386, 0.5744], ["Ca", 0.3842, 0.5408, 0.8849], ["Ca", 0.4922, 0.135, 0.8308], ["O", 0.8761, 0.0359, 0.911], ["O", 0.8594, 0.1815, 0.764], ["O", 0.6765, 0.9556, 0.6799], ["Ca", 0.111, 0.3707, 0.6443], ["O", 0.7499, 0.4948, 0.6743], ["O", 0.9405, 0.8812, 0.7216], ["O", 0.2522, 0.9728, 0.6222], ["Ca", 0.6883, 0.5114, 0.9365], ["O", 0.4561, 0.251, 0.7685], ["O", 0.1407, 0.7582, 0.5728], ["Ca", 0.5148, 0.7923, 0.6501], ["O", 0.0663, 0.6838, 0.843], ["O", 0.9964, 0.8772, 0.667], ["O", 0.8063, 0.0935, 0.5708], ["Ca", 0.6843, 0.5209, 0.5956], ["O", 0.3016, 0.6697, 0.865], ["Ca", 0.1164, 0.8386, 0.7291], ["O", 0.5005, 0.3033, 0.9212], ["O", 0.7661, 0.5804, 0.8874], ["Ca", 0.9639, 0.4668, 0.7563], ["O", 0.3045, 0.9936, 0.804], ["Ca", 0.3203, 0.8516, 0.7727], ["Ca", 0.1702, 0.2867, 0.8252], ["Ca", 0.7675, 0.8166, 0.8346], ["O", 0.8967, 0.8852, 0.8705], ["O", 0.7214, 0.5979, 0.8271], ["Ta", 0.0331, 0.0141, 0.6955], ["O", 0.863, 0.1505, 0.9663], ["Ca", 0.3528, 0.1754, 0.8904], ["Ta", 0.2626, 0.7662, 0.8405], ["Ca", 0.8616, 0.1702, 0.7028], ["O", 0.8132, 0.2776, 0.6716], ["O", 0.0108, 0.1399, 0.6687], ["O", 0.2097, 0.5963, 0.6251], ["O", 0.6463, 0.1256, 0.803], ["Ca", 0.6817, 0.1758, 0.593], ["O", 0.2182, 0.2823, 0.6191], ["Ca", 0.3907, 0.1664, 0.7261], ["Ta", 0.5323, 0.1694, 0.9401], ["Ca", 0.6469, 0.2179, 0.7577], ["O", 0.5961, 0.6664, 0.8629], ["O", 0.5405, 0.8201, 0.9175], ["O", 0.1577, 0.0613, 0.5658], ["Ta", 0.4812, 0.6728, 0.9438], ["O", 0.8114, 0.7244, 0.5718], ["Ta", 0.6358, 0.506, 0.8601], ["Ca", 0.8774, 0.4706, 0.8242], ["O", 0.3811, 0.0259, 0.9186], ["Ca", 0.0129, 0.2716, 0.9377], ["O", 0.6789, 0.1827, 0.9221], ["O", 0.8251, 0.9888, 0.8059], ["Ca", 0.1755, 0.9499, 0.9379], ["O", 0.9231, 0.3021, 0.6183], ["O", 0.1789, 0.7993, 0.9661], ["O", 0.4464, 0.3873, 0.8693], ["Ca", 0.7127, 0.7854, 0.8978], ["O", 0.1374, 0.7229, 0.9166], ["Ca", 0.0373, 0.5259, 0.5951], ["O", 0.3621, 0.9437, 0.8572], ["O", 0.6597, 0.3568, 0.8448], ["Ca", 0.3706, 0.2014, 0.5976], ["Ca", 0.7978, 0.6973, 0.6518], ["O", 0.641, 0.3292, 0.9644], ["O", 0.4099, 0.7087, 0.5728], ["Ca", 0.7981, 0.3981, 0.6392], ["Ca", 0.3443, 0.513, 0.5976], ["O", 0.1314, 0.6843, 0.7517], ["Ta", 0.1732, 0.6499, 0.9464], ["O", 0.8221, 0.3318, 0.7227], ["O", 0.6193, 0.6829, 0.6257], ["O", 0.3804, 0.268, 0.8158], ["Ca", 0.9922, 0.0487, 0.7566], ["O", 0.7531, 0.385, 0.5716], ["O", 0.0231, 0.4967, 0.9617], ["O", 0.5384, 0.5856, 0.9185], ["O", 0.2857, 0.5868, 0.9251], ["O", 0.1967, 0.02, 0.7565], ["Ca", 0.5999, 0.4276, 0.7965], ["Ca", 0.8044, 0.0863, 0.6464], ["Ta", 0.8256, 0.1531, 0.7989], ["Ta", 0.2893, 0.1352, 0.787], ["O", 0.4604, 0.0089, 0.7403], ["O", 0.1745, 0.3328, 0.9655], ["Ca", 1.0, 0.7474, 0.8806], ["Ca", 0.7003, 0.0108, 0.9404], ["O", 0.3604, 0.8529, 0.6666], ["Ta", 0.7002, 0.3419, 0.6966], ["O", 0.2112, 0.043, 0.6991]]}, "definitions": "The barrier for holes is the channel's valence edge less the insulator's, and that for electrons is the insulator's conduction edge less the channel's. By our own rule, the glass's valence edge passes over one filled level for every 20 anions, which in oxides usually puts it 0.2 to 0.7 eV under the highest, and with nitrogen can put it further. Its conduction edge passes over up to as many empty levels that are spread over fewer than ten atoms.", "run_times": ["r²SCAN and HSE06 on the channel's crystal (4 atoms): 11 s on 16 vCPUs (Intel Xeon).", "melt, quench and vibrations of the glass with PET-MAD, 6 runs (115 atoms): 1,773 to 2,283 s each on 4 vCPUs (AMD EPYC).", "r²SCAN relaxation of the glass in the DFT code, 6 runs (115 atoms): 332 to 1,734 s each on 16 vCPUs (Intel Xeon).", "levels of the glass in the DFT code, once with HSE06 and twice with dielectric-dependent PBE0, 6 runs (115 atoms): 503 to 662 s each on 16 vCPUs (Intel Xeon).", "melt and quench of the insulator on the channel with PET-MAD, 10 runs (292 atoms): 1,267 to 3,493 s each on 16 vCPUs (AMD EPYC, Intel Xeon).", "r²SCAN relaxation of the stack in the DFT code, 10 runs (382 atoms): 546 to 2,180 s each on 16 vCPUs (Intel Xeon)."]}